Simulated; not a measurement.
{"formula": "Mg2ScWO6", "space_group": "P1", "property": "piezoelectric response", "method": {"name": "r²SCAN+U (U = 3 eV on W), from the Berry phases and stresses of strained cells, the Born charges and the vibrations at Γ, at 0 K, with those charges from Berry phases, and with the electronic permittivity in HSE06, in its magnetic order", "program": "dft", "known_error": "In our tests of r²SCAN on three crystals like wurtzite, d₃₃ was 2 to 20% from the measured one, and a soft crystal's coefficients, or those whose electrons' and atoms' parts largely cancel, can be much further off; none of those tests was on a magnet."}, "notes": ["Perturbation theory here doesn't take r²SCAN with spin, so the electronic permittivity, on which k² and g rest in part, is HSE06's. In our tests HSE06's electronic permittivity was 5% below the measured one in MnO, and 7 to 25% below PBEsol+U's in four oxides.", "The coefficients are the independent ones of one domain, in Voigt's notation, with x along a and y in the plane of a and b. e is for a held strain, and d for a free crystal. Both change sign in the inverted crystal.", "The values leave out spin–orbit coupling.", "The remaining notes are on the crystal's structure and ground state.", "The gap in r²SCAN+U may be too narrow, but a U on Mo or W can also open a gap in a crystal that is really a metal.", "The magnetic orders were compared without spin–orbit coupling, which is strong on W, and can change which is lowest.", "r²SCAN+U can choose the wrong magnetic order, or give one to a crystal that really has none.", "A U can give moments to a compound with one d electron that really has none, as it does the metal SrVO₃, and VO₂, whose ions really pair."], "caution": "The crystal's structure or ground state is in some doubt; see the notes after the results.", "values": {"largest_longitudinal_e_C_per_m2": 1.16, "largest_longitudinal_d_pC_per_N": 6.6, "largest_shear_d_pC_per_N": 10.3, "size_of_hydrostatic_d_pC_per_N": 1.9, "largest_longitudinal_g_mV_m_per_N": 37.6, "largest_thickness_coupling_k2_percent": 2.7, "largest_shear_thickness_coupling_k2_percent": 4.9, "largest_clamped_film_e31f_C_per_m2": 1.22, "largest_harvesting_figure_GPa": 8.7, "e_C_per_m2": {"e11": 0.25, "e12": 0.31, "e13": 0.26, "e14": -0.1, "e15": 0.68, "e16": -0.49, "e21": -0.43, "e22": 0.33, "e23": -0.02, "e24": 0.22, "e25": -0.2, "e26": 0.09, "e31": -0.15, "e32": -0.34, "e33": -0.04, "e34": 0.13, "e35": 0.29, "e36": -0.27}, "d_pC_per_N": {"d11": 0.6, "d12": 0.5, "d13": 0.5, "d14": -1.5, "d15": 8.0, "d16": -5.9, "d21": -2.5, "d22": 2.4, "d23": -0.1, "d24": 2.5, "d25": -2.5, "d26": 1.5, "d31": 0.1, "d32": -1.4, "d33": 0.4, "d34": 1.2, "d35": 3.4, "d36": -3.2}}, "structure": {"cell": {"a": 5.166, "b": 5.197, "c": 5.532, "alpha": 62.14, "beta": 62.84, "gamma": 60.59}, "sites": [["Mg", "1a", 0, 0, 0], ["Mg", "1a", 0.5027, 0.4853, 0.504], ["Sc", "1a", 0.2915, 0.2808, 0.1383], ["W", "1a", 0.7934, 0.7929, 0.6193], ["O", "1a", 0.056, 0.696, 0.818], ["O", "1a", 0.1793, 0.5836, 0.3327], ["O", "1a", 0.4081, 0.0714, 0.8177], ["O", "1a", 0.5933, 0.8849, 0.3381], ["O", "1a", 0.683, 0.4103, 0.8231], ["O", "1a", 0.8912, 0.1808, 0.3277]], "relaxed_in": "r²SCAN+U (U = 3 eV on W)", "starting_structure": "a calculated one from the Alexandria database"}, "ground_state": {"method": "r²SCAN+U", "program": "dft", "energy_above_hull_meV_per_atom": 57, "magnetic_order": "antiferromagnetic"}, "notes_on_the_results": {"notes": ["Elastic constants, with the atoms free and no field: C₁₁ = 305, C₁₂ = 135, C₁₃ = 108, C₂₂ = 286, C₂₃ = 114, C₃₃ = 268, C₄₄ = 91.6, C₅₅ = 87.9 and C₆₆ = 87.9 GPa, among others.", "The longitudinal e is largest in size along (x, y, z) = (0.78, −0.41, 0.47), at +1.16 C/m². Of that, −0.11 comes from the electrons with the atoms held, and +1.27 from the atoms' shifts.", "A plate's most nearly longitudinal thickness vibration has a coupling k² of up to 2.7%, with the plate's normal along (x, y, z) = (0.78, −0.41, 0.48). Along it, the static permittivity with the cell held is 18.5, and the stiffness against stretching is 286 GPa. A shear thickness vibration's k² is up to 4.9%, with the normal along (x, y, z) = (0.99, −0.12, −0.05). Its motion is along (x, y, z) = (−0.02, −0.66, 0.75), with an e of 0.83 C/m² in size and a stiffness at zero field of 85.1 GPa. The static permittivity along that normal is 17.9.", "In a film that its substrate holds in the plane, the transverse coefficient e₃₁,f, which is the charge on its faces for a stretch in the plane, is up to 1.22 C/m² in size, with the film's normal along (x, y, z) = (0.70, −0.27, 0.66). With that normal, e₃₁,f is −1.22 C/m² for a stretch along (x, y, z) = (0.67, 0.56, −0.49), against −0.48 for one across that. Of the −1.22, 0.00 comes from the electrons with the atoms held, and −1.22 from the atoms' shifts. The harvesting figure e₃₁,f²/ε is up to 8.7 GPa, with the normal along (x, y, z) = (0.71, −0.30, 0.64), where the film's relative permittivity is 19.4.", "In size, the largest longitudinal d is 6.6 pC/N, along (x, y, z) = (0.77, −0.40, 0.50). The largest voltage coefficient g of a plate with electrodes on its faces, which is d over the free crystal's permittivity, both along its normal, is 37.6 mV m/N, along (x, y, z) = (0.76, −0.43, 0.48). The largest shear coefficient of any cut is 10.3 pC/N in size, with the field along (x, y, z) = (0.99, −0.04, 0.11), and the shear in a plane that contains the field. The hydrostatic coefficient, which is the polarisation that an equal pressure on all sides gives, is 1.9 pC/N in size.", "For comparison, the crystal was relaxed again and calculated wholly in PBEsol, with a U of 6.2 eV on W. Its volume there is 0.1% smaller. Its gap on the k-mesh is then 2.31 eV. That gives a largest longitudinal e of 1.10 C/m² and d of 6.6 pC/N. That relaxation, and any run in PBEsol with phonons or Berry phases, count in this record's times, but not in its values.", "The remaining notes are on the crystal's structure and ground state.", "The lowest calculated mixture of competing phases rests on the fitted energy of W, with which that metal's compounds are usually off by 0.1 eV for each of its atoms, and seldom by over 0.3. Alloys and other metal-rich compounds of W are left out in r²SCAN+U, and one of them might lower the mixture."]}, "run_times": {"this_property": ["r²SCAN+U finite-difference Γ-point phonons with their ground state (20 atoms, 72 k-points, spin-polarised): 28 min on 16 vCPUs (Intel Xeon).", "r²SCAN+U single point with Berry-phase polarisation, 74 runs (20 atoms, spin-polarised): from 21 s (210 k-points) to 1.7 min (144 k-points) on 16 vCPUs, summing to 60 min.", "HSE06 single point (20 atoms, 24 k-points, spin-polarised): 6.3 min on 16 vCPUs (Intel Xeon).", "HSE06 DFPT permittivity and Born charges with their ground state (20 atoms, 24 k-points, further k-points of its own for the field's response, spin-polarised): 8.7 min on 32 vCPUs (Intel Xeon).", "PBEsol+U single point, 4 runs (20 atoms, spin-polarised): from 13 s (24 k-points, light settings) to 27 s (48 k-points) on 4 vCPUs (AMD EPYC), summing to 78 s.", "PBEsol+U single point (20 atoms, 192 k-points, spin-polarised): 26 s on 16 vCPUs (AMD EPYC).", "PBEsol+U search for the lowest filling of the orbitals, 2 runs (20 atoms, 12 k-points, spin-polarised, light settings): 9 to 43 s each on 4 vCPUs (AMD EPYC).", "PBEsol+U relaxation (20 atoms, 48 k-points, spin-polarised, 7 steps): 24 s on 16 vCPUs (AMD EPYC).", "PBEsol+U single point with band energies, 3 runs (20 atoms, 192 k-points, spin-polarised): from 21 s (bands at 15 k-points) to 47 s (bands at 154 k-points) on 16 vCPUs (AMD EPYC), summing to 96 s.", "PBEsol+U DFPT Γ-point phonons, permittivity and Born charges with their ground state (20 atoms, 72 k-points, further k-points of its own for the field's response, spin-polarised): 2.2 min on 16 vCPUs (AMD EPYC).", "PBEsol+U single point with Berry-phase polarisation, 13 runs (20 atoms, 100 k-points, spin-polarised): 9 to 28 s each on 16 vCPUs, summing to 4.0 min.", "Together these used 32 vCPU-hours."]}}